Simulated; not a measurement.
{"formula": "CuCd2GaTe4", "space_group": "I-42m", "property": "Seebeck coefficient against doping and temperature", "of": {"carriers": "electrons"}, "method": {"name": "Boltzmann equation at a constant relaxation time, on r²SCAN's bands with spin–orbit coupling and without rVV10", "program": "The DFT code and BoltzTraP2 26.3.1", "known_error": "In our tests on 18 doped crystals with gaps under 1 eV in r²SCAN, it missed 76 measured coefficients by 24 μV/K in the median, and nine in ten by under 100."}, "notes": ["BoltzTraP2 interpolated the bands from 135 k-points that symmetry leaves distinct, and misses further points near the edges by about 1 meV.", "Each mass is that of one parabolic band with as many electrons and the same conductivity or Seebeck coefficient. Those are of the electrons alone, and count the undoped crystal's own among them.", "The values without an axis are for grains of all orientations side by side.", "While one sign of carrier conducts, the coefficient depends on how the relaxation time changes with energy, and not on its length. The second set of values has scattering in proportion to the density of states, which in doped crystals missed measurements by more, nearly always falling short, and sometimes had the wrong sign.", "Doping only moves the Fermi level in the static crystal's bands, which is crude at 10²¹ per cm³. Phonon drag and polarons are left out, and whether the crystal can be so doped or so heated isn't calculated.", "The remaining notes are on the crystal's structure and ground state.", "r²SCAN+rVV10 puts Cu's and Ag's filled d levels too high, so such a compound's gap is typically 0.6 to 1.1 eV too narrow, and can close.", "With spin–orbit coupling a gap in r²SCAN+rVV10 is usually too narrow, so it needn't be nearer the real one than the gap without."], "caution": "Some of these results are doubtful; see the notes after them.", "structure": {"cell": {"a": 6.217, "c": 12.656}, "sites": [["Cu", "2a", 0, 0, 0], ["Cd", "4d", 0, 0.5, 0.25], ["Ga", "2b", 0, 0, 0.5], ["Te", "8i", 0.246, 0.246, 0.1125]], "relaxed_in": "r²SCAN+rVV10", "starting_structure": "a calculated one from the Materials Project"}, "values": {"net_doping_per_cm3": [1e+18, 1e+19, 1e+20, 1e+21], "seebeck_coefficient_microvolt_per_K": {"300 K": [-182, -68, -57, null], "600 K": [-301, -160, -106, null], "900 K": [-357, -252, -152, null]}, "seebeck_coefficient_with_scattering_by_density_of_states_microvolt_per_K": {"300 K": [-126, -10, 6, null], "600 K": [-209, -47, 33, null], "900 K": [-268, -105, 19, null]}, "seebeck_coefficient_by_axis_microvolt_per_K": {"a": {"300 K": [-183, -69, -60, null], "600 K": [-303, -164, -113, null], "900 K": [-368, -260, -161, null]}, "c": {"300 K": [-182, -67, -49, null], "600 K": [-296, -152, -88, null], "900 K": [-329, -230, -122, null]}}, "conductivity_over_relaxation_time_1e18_per_ohm_m_s": {"300 K": [0.3, 2.2, 11, null], "600 K": [0.23, 1.9, 10, null], "900 K": [0.2, 1.4, 9.1, null]}, "conductivity_over_relaxation_time_by_axis_1e18_per_ohm_m_s": {"a": {"300 K": [0.31, 2.3, 12, null], "600 K": [0.25, 2.0, 11, null], "900 K": [0.21, 1.5, 10, null]}, "c": {"300 K": [0.27, 2.0, 9.0, null], "600 K": [0.21, 1.6, 8.0, null], "900 K": [0.17, 1.2, 6.7, null]}}, "undoped_seebeck_coefficient_microvolt_per_K": {"600 K": -370, "900 K": -243}, "undoped_seebeck_coefficient_with_scattering_by_density_of_states_microvolt_per_K": {"600 K": -505, "900 K": -334}, "undoped_seebeck_coefficient_by_axis_microvolt_per_K": {"a": {"600 K": -384, "900 K": -265}, "c": {"600 K": -337, "900 K": -190}}, "undoped_conductivity_over_relaxation_time_1e18_per_ohm_m_s": {"600 K": 0.0077, "900 K": 0.1}, "undoped_conductivity_over_relaxation_time_by_axis_1e18_per_ohm_m_s": {"a": {"600 K": 0.0081, "900 K": 0.11}, "c": {"600 K": 0.0071, "900 K": 0.089}}, "undoped_carriers_of_each_sign_per_cm3": {"600 K": 2.7e+16, "900 K": 5e+17}, "fermi_level_above_the_conduction_band_bottom_eV": {"300 K": [0.03, 0.17, 0.35, null], "600 K": [-0.03, 0.12, 0.32, null], "900 K": [-0.13, 0.05, 0.28, null]}, "conductivity_mass_in_electron_masses": {"300 K": [0.095, 0.13, 0.25, null], "600 K": [0.12, 0.15, 0.27, null], "900 K": [0.18, 0.2, 0.31, null]}, "seebeck_mass_in_electron_masses": {"300 K": [0.082, 0.11, 0.42, null], "600 K": [0.11, 0.16, 0.42, null], "900 K": [0.19, 0.23, 0.45, null]}, "highest_power_factor_over_relaxation_time_1e10_W_per_m_K2_s": {"300 K": 3.7, "600 K": 13, "900 K": 25}, "doping_at_that_power_factor_per_cm3": {"300 K": 1e+20, "600 K": 2e+20, "900 K": 4e+20}, "seebeck_coefficient_at_that_power_factor_microvolt_per_K": {"300 K": -56, "600 K": -83, "900 K": -101}, "with_a_coefficient_of_at_least_100_microvolt_per_K": {"highest_power_factor_over_relaxation_time_1e10_W_per_m_K2_s": {"300 K": 1.1, "600 K": 12}, "doping_at_that_power_factor_per_cm3": {"300 K": 2e+18, "600 K": 1e+20}, "seebeck_coefficient_at_that_power_factor_microvolt_per_K": {"300 K": -134, "600 K": -101}}, "gap_of_these_bands_eV": 0.61}, "ground_state": {"method": "r²SCAN+rVV10", "program": "dft", "energy_above_hull_meV_per_atom": 24, "magnetic_order": "none"}, "notes_on_the_results": {"notes": ["The undoped crystal's own electrons and holes change the coefficient by 10 μV/K or more up to 10¹⁸ per cm³ at 900 K, and the second set's often at heavier doping and lower temperature too. Those values hang on the gap, and on giving electrons and holes the same relaxation time. r²SCAN usually makes a gap too narrow. HSE06 gives these bands a gap of 1.09 eV.", "The bands have a gap of 0.61 eV, against a gap of 0.82 eV without spin–orbit coupling.", "Within 0.3 eV of their bottom, the conduction bands have minima at Γ (one valley) and at the zone-boundary point k = (0.5, 0.5, 0) (2 valleys, 0.24 eV higher). Here k is in the reciprocal axes of the conventional cell. Valleys with a barrier of under 15 meV between them count as one.", "The undoped values hang on the gap, and the coefficient above all on the assumption that electrons and holes have the same relaxation time. At 600 K they hold only for a perfect crystal, since a real one's defects can outnumber so few carriers. At 300 K the gap is too wide for the sums to give them.", "A null Seebeck coefficient at one doping is where the Fermi level would lie over 0.5 eV beyond the gap, which wasn't calculated.", "The highest power factor is sought among the dopings of 10¹⁷ to 10²¹ per cm³ that give the coefficient the carriers' own sign, and leave the Fermi level within 0.5 eV of the gap. At 300 and 600 K its coefficient is under 100 μV/K in size, so the carriers' own conduction of heat would leave a poor thermoelectric."]}, "run_times": {"this_property": ["r²SCAN single point, 2 runs (8 atoms): 5 s (36 k-points) and 14 s (147 k-points) on 4 vCPUs (AMD EPYC).", "r²SCAN single point with band energies, 2 runs (8 atoms, 5×5×5 k-mesh): 16 s (bands at 3 k-points) and 32 s (bands at 61 k-points) on 4 vCPUs (AMD EPYC).", "r²SCAN+SOC single point with band energies, 4 runs (8 atoms, 75 k-points): from 15 s (bands at 17 k-points) to 47 s (bands at 74 k-points) on 16 vCPUs, summing to 1.9 min.", "BoltzTraP2, band interpolation and Boltzmann transport (8 atoms, 12 bands, 135 irreducible k-points): 10 s on 4 vCPUs (AMD EPYC).", "BoltzTraP2, band interpolation and search for valleys (8 atoms, 12 bands, 135 irreducible k-points): 7 s on 4 vCPUs (AMD EPYC).", "Together these used 36 vCPU-minutes."]}}